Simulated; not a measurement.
{"formula": "CuI", "space_group": "F-43m", "property": "the elastic constants, and the bulk, shear and Young's moduli", "method": {"name": "small strains, starting from the crystal as relaxed in r²SCAN+rVV10", "program": "our DFT code", "run_in": "r²SCAN+rVV10", "as_run": ["Our DFT code strained the relaxed crystal, in r²SCAN+rVV10."], "in_general": "The cell is strained slightly along each independent direction, its atoms are relaxed, and the elastic constants are read from the stresses, in the ground state's own method and magnetic order. The moduli are Hill's means for a dense polycrystal at 0 K. They say how a perfect crystal gives at first, and nothing of when it yields or breaks. Our DFT code, VASP or ABINIT gives the forces and stresses, and our own scripts fit the constants to them. Outside our DFT code they also relax the atoms, and they correct VASP's stress for its cutoff."}, "notes": ["Our DFT code strained the relaxed crystal, in r²SCAN+rVV10."], "structure": {"cell": {"a": 5.981}, "sites": [["Cu", "4a", 0, 0, 0], ["I", "4c", 0.25, 0.25, 0.25]], "relaxed_in": "r²SCAN+rVV10", "starting_structure": "a measured one from the Crystallography Open Database"}, "values": {"bulk_modulus_in_GPa": 47, "shear_modulus_in_GPa": 15, "Young's_modulus_in_GPa": 42}, "notes_on_the_results": {"notes": ["Elastic constants in GPa (atoms relaxed under strains of about 1%): C₁₁ = 59.2, C₁₂ = 41.6, C₄₄ = 22.5.", "A polycrystal, by Hill's mean: bulk modulus 47.4 GPa, shear modulus 15.5 GPa, Young's modulus 41.8 GPa, Poisson's ratio 0.35."]}, "run_times": {"this_calculation": ["Our DFT code, r²SCAN+rVV10 relaxation in a fixed cell for the elastic constants, 2 runs (2 atoms, 7×7×7 k-mesh, 3 steps): 16 s each on 4 vCPUs (Intel Xeon)."]}}